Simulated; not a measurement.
{"formula": "Hf5Rh4Zn", "space_group": "P4/mmm", "property": "plasma frequency and Fermi velocity", "method": {"name": "r²SCAN", "program": "The DFT code and BoltzTraP2 26.3.1", "known_error": "In our tests on 28 metals, its plasma frequencies missed the measured ones by 13% in the median and were mostly too high, most of all in the magnets Fe and FeSn, at 1.7 and 2.6 times the measured."}, "notes": ["BoltzTraP2 interpolated the bands from 795 irreducible k-points. The sums over the Fermi surface are at 300 K, without spin–orbit coupling. The plasma frequency is Drude's, unscreened. All electrons are taken to have one mean free path λ, which isn't calculated. Correlations that make electrons heavier are left out."], "structure": {"cell": {"a": 3.31, "c": 15.788}, "sites": [["Hf", "1a", 0, 0, 0], ["Hf", "2g", 0, 0, 0.1994], ["Hf", "2g", 0, 0, 0.3974], ["Rh", "2h", 0.5, 0.5, 0.0988], ["Rh", "2h", 0.5, 0.5, 0.2982], ["Zn", "1d", 0.5, 0.5, 0.5]], "relaxed_in": "r²SCAN", "starting_structure": "a calculated one from the Alexandria database"}, "values": {"plasma_frequency_eV": 4.92, "rms_fermi_velocity_1e5_m_per_s": 4.87, "resistivity_times_mean_free_path_1e-16_ohm_m2": 10.3, "lowest_plasma_frequency_eV": 3.06, "highest_plasma_frequency_eV": 5.63, "resistivity_times_mean_free_path_along_best_axis_1e-16_ohm_m2": 7.96, "resistivity_times_mean_free_path_along_worst_axis_1e-16_ohm_m2": 24.3}, "ground_state": {"method": "r²SCAN", "program": "dft", "energy_above_hull_meV_per_atom": 52, "magnetic_order": "none"}, "notes_on_the_results": {"notes": ["The plasma frequency is 5.63 eV in the ab plane and 3.06 along c, with a root mean square of 4.92. On their own k-mesh, these sums have 0.68 states per eV and atom at the Fermi level.", "The resistivity times λ is 7.96 × 10⁻¹⁶ Ω m² in the ab plane and 24.3 along c, with a harmonic mean of 10.3."]}, "run_times": {"this_property": ["r²SCAN single point with band energies (10 atoms, 288 k-points, bands at 56 k-points): 24 s on 4 vCPUs (AMD EPYC).", "r²SCAN single point with band energies, 6 runs (10 atoms, 288 k-points): from 11 s (bands at 128 k-points) to 32 s (bands at 795 k-points) on 16 vCPUs (AMD EPYC), summing to 2.2 min.", "BoltzTraP2, band interpolation and Boltzmann transport, 4 runs (10 atoms, 8 bands): from 5 s (128 irreducible k-points) to 8 s (795 irreducible k-points) on 4 vCPUs (AMD EPYC), summing to 25 s.", "Together these used 38 vCPU-minutes."]}}